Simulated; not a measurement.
{"formula": "NbMn4Fe", "space_group": "F-43m", "property": "electric field gradients and quadrupole couplings", "method": {"name": "r²SCAN", "program": "dft", "known_error": "In our tests on 74 crystals, none a known magnet or with a U, 83 quadrupole couplings lay typically 10% from the measured ones, but small ones can be far off, and in four salts with nearly degenerate d orbitals Fe's Mössbauer splittings were mostly 1.6 to 3 times too large."}, "notes": ["The gradients are for atoms at rest. Vzz is the tensor's principal value of largest size. A coupling is the size of eQVzz/h, for the isotope's tabulated quadrupole moment Q (Stone, IAEA, INDC(NDS)-0833, 2021).", "The gradients are those of the magnetic state, whose order, uneven filling of the orbitals or slight distortion can give a site a gradient or an asymmetry that the structure's symmetry forbids. Where it makes a site's atoms differ, the largest is given. An NQR line leaves out the hyperfine field of that order, which would split it.", "The remaining notes are on the crystal's structure and ground state.", "r²SCAN puts the magnetic metals Cr, Fe and Co too low in energy beside many of their compounds, so one that has been made can seem unstable, most of all where that element is among its competing phases.", "r²SCAN can give a metal moments that are too large, or that the real one lacks, and can choose the wrong order."], "caution": "Some of these results are doubtful; see the notes after them.", "values": {"sites": {"Nb": {"Vzz_1e21_V_per_m2": -3.08, "asymmetry": 0.0, "isotope": "93Nb", "quadrupole_coupling_size_MHz": 23.8, "highest_NQR_line_MHz": 3.97}, "Mn": {"Vzz_1e21_V_per_m2": -2.3, "asymmetry": 0.52, "Vzz_axis": "towards a neighbouring Mn", "isotope": "55Mn", "quadrupole_coupling_size_MHz": 18.4, "highest_NQR_line_MHz": 5.26}, "Fe": {"Vzz_1e21_V_per_m2": 2.07, "asymmetry": 0.0}}}, "structure": {"cell": {"a": 6.827}, "sites": [["Nb", "4a", 0, 0, 0], ["Mn", "16e", 0.6233, 0.6233, 0.6233], ["Fe", "4c", 0.25, 0.25, 0.25]], "relaxed_in": "r²SCAN", "starting_structure": "a calculated one from the Alexandria database"}, "ground_state": {"method": "r²SCAN", "program": "dft", "energy_above_hull_meV_per_atom": 161, "magnetic_order": "antiferromagnetic"}, "notes_on_the_results": {"notes": ["By Löwdin's projections, Mn's d orbitals hold 5.86 electrons, and dxy + dx²−y² − (dxz + dyz)/2 − dz² is −0.10, with z along the axis of Vzz. These counts move charge from anions to cations, so they compare only between sites with like neighbours, and to about 0.03 electron. A positive imbalance makes Vzz more positive, but uneven p orbitals, which aren't counted, often outweigh it.", "At Nb and Fe, a coarser mesh of k-points may change the gradient by up to a quarter, or by 0.04 × 10²¹ V/m² where it is small.", "The remaining notes are on the crystal's structure and ground state.", "In its magnetic order, a distortion strains the crystal by up to 0.6% and shifts atoms by up to 0.04 Å, which is averaged out in the structure that is given."]}, "run_times": {"this_property": ["r²SCAN single point with electric field gradients, 2 runs (12 atoms, spin-polarised): 27 s (500 k-points) and 46 s (1,210 k-points) on 16 vCPUs (AMD EPYC).", "r²SCAN single point (12 atoms, 500 k-points, spin-polarised): 23 s on 16 vCPUs (AMD EPYC).", "Together these used 26 vCPU-minutes."]}}